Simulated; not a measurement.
{"formula": "Al(C4O4)(OH)·3H2O", "space_group": "P-1", "property": "electric field gradients and quadrupole couplings", "method": {"name": "r²SCAN+rVV10", "program": "dft", "known_error": "In our tests on 74 crystals, 83 quadrupole couplings of various elements lay typically 10% from the measured ones, and within 25% four times in five, though small ones can be far off."}, "notes": ["The gradients are for atoms at rest. Vzz is the tensor's principal value of largest size. A coupling is the size of eQVzz/h, for the isotope's tabulated quadrupole moment Q (Stone, IAEA, INDC(NDS)-0833, 2021). A site's number counts its element's sites in the structure's order.", "Our tests had no ²H. Where water or a CH₃, NH₃ or NH₄ group turns, a measured coupling is an average, and can be far smaller.", "The remaining notes are on the crystal's structure and ground state.", "In a crystal of molecules, the gap in r²SCAN+rVV10 was typically 35 to 45% narrower than by G₀W₀ in our tests."], "caution": "Some of these results are doubtful; see the notes after them.", "structure": {"cell": {"a": 7.164, "b": 7.255, "c": 8.034, "alpha": 96.39, "beta": 105.43, "gamma": 112.6}, "sites": [["Al", "2i", 0.1923, 0.1885, 0.1034], ["H", "2i", 0.1599, 0.9138, 0.8555], ["H", "2i", 0.2318, 0.4571, 0.3648], ["H", "2i", 0.2793, 0.8298, 0.0849], ["H", "2i", 0.2895, 0.5689, 0.2057], ["H", "2i", 0.4017, 0.644, 0.7438], ["H", "2i", 0.4576, 0.7242, 0.9558], ["H", "2i", 0.4905, 0.1121, 0.7775], ["C", "2i", 0.0712, 0.2532, 0.7547], ["C", "2i", 0.0792, 0.3287, 0.5951], ["C", "2i", 0.1212, 0.9307, 0.3482], ["C", "2i", 0.1223, 0.8546, 0.5101], ["O", "2i", 0.1104, 0.9267, 0.9572], ["O", "2i", 0.195, 0.3216, 0.9139], ["O", "2i", 0.2122, 0.4794, 0.5637], ["O", "2i", 0.2344, 0.0972, 0.3183], ["O", "2i", 0.2369, 0.9222, 0.6689], ["O", "2i", 0.2372, 0.4364, 0.2424], ["O", "2i", 0.3799, 0.773, 0.136], ["O", "2i", 0.4851, 0.2613, 0.1435]], "relaxed_in": "r²SCAN+rVV10", "starting_structure": "a calculated one from the Materials Cloud three-dimensional crystals database, as copied in the data set Massive Atomic Diversity"}, "values": {"sites": {"Al": {"Vzz_1e21_V_per_m2": 0.68, "asymmetry": 0.4, "Vzz_axis": "towards a neighbouring O", "isotope": "27Al", "quadrupole_coupling_size_MHz": 2.42, "highest_NQR_line_MHz": 0.705}, "H1": {"Vzz_1e21_V_per_m2": 3.37, "asymmetry": 0.04, "isotope": "2H", "quadrupole_coupling_size_MHz": 0.233, "highest_NQR_line_MHz": 0.177}, "H2": {"Vzz_1e21_V_per_m2": 2.91, "asymmetry": 0.17, "isotope": "2H", "quadrupole_coupling_size_MHz": 0.201, "highest_NQR_line_MHz": 0.159}, "H3": {"Vzz_1e21_V_per_m2": 3.28, "asymmetry": 0.09, "isotope": "2H", "quadrupole_coupling_size_MHz": 0.227, "highest_NQR_line_MHz": 0.175}, "H4": {"Vzz_1e21_V_per_m2": 2.68, "asymmetry": 0.16, "isotope": "2H", "quadrupole_coupling_size_MHz": 0.185, "highest_NQR_line_MHz": 0.146}, "H5": {"Vzz_1e21_V_per_m2": 2.78, "asymmetry": 0.18, "isotope": "2H", "quadrupole_coupling_size_MHz": 0.192, "highest_NQR_line_MHz": 0.153}, "H6": {"Vzz_1e21_V_per_m2": 3.09, "asymmetry": 0.17, "isotope": "2H", "quadrupole_coupling_size_MHz": 0.213, "highest_NQR_line_MHz": 0.169}, "H7": {"Vzz_1e21_V_per_m2": 3.19, "asymmetry": 0.09, "isotope": "2H", "quadrupole_coupling_size_MHz": 0.22, "highest_NQR_line_MHz": 0.17}, "C1": {"Vzz_1e21_V_per_m2": 3.22, "asymmetry": 0.75}, "C2": {"Vzz_1e21_V_per_m2": 3.67, "asymmetry": 0.46}, "C3": {"Vzz_1e21_V_per_m2": 3.22, "asymmetry": 0.73}, "C4": {"Vzz_1e21_V_per_m2": 3.56, "asymmetry": 0.37}, "O1": {"Vzz_1e21_V_per_m2": 9.99, "asymmetry": 0.41, "isotope": "17O", "quadrupole_coupling_size_MHz": 6.19, "highest_NQR_line_MHz": 1.8}, "O2": {"Vzz_1e21_V_per_m2": 11.6, "asymmetry": 0.92, "isotope": "17O", "quadrupole_coupling_size_MHz": 7.17, "highest_NQR_line_MHz": 1.92}, "O3": {"Vzz_1e21_V_per_m2": -11.4, "asymmetry": 0.71, "isotope": "17O", "quadrupole_coupling_size_MHz": 7.07, "highest_NQR_line_MHz": 1.96}, "O4": {"Vzz_1e21_V_per_m2": 11.6, "asymmetry": 0.91, "isotope": "17O", "quadrupole_coupling_size_MHz": 7.17, "highest_NQR_line_MHz": 1.92}, "O5": {"Vzz_1e21_V_per_m2": -12.7, "asymmetry": 0.56, "isotope": "17O", "quadrupole_coupling_size_MHz": 7.83, "highest_NQR_line_MHz": 2.23}, "O6": {"Vzz_1e21_V_per_m2": -13.6, "asymmetry": 0.53, "isotope": "17O", "quadrupole_coupling_size_MHz": 8.45, "highest_NQR_line_MHz": 2.42}, "O7": {"Vzz_1e21_V_per_m2": -11.5, "asymmetry": 0.92, "isotope": "17O", "quadrupole_coupling_size_MHz": 7.14, "highest_NQR_line_MHz": 1.91}, "O8": {"Vzz_1e21_V_per_m2": -14.1, "asymmetry": 0.55, "isotope": "17O", "quadrupole_coupling_size_MHz": 8.72, "highest_NQR_line_MHz": 2.48}}}, "ground_state": {"method": "r²SCAN+rVV10", "program": "dft", "energy_above_hull_meV_per_atom": 132, "magnetic_order": "none"}, "notes_on_the_results": {"notes": ["By Löwdin's projections, Al's p orbital along the axis of Vzz holds 0.40 electrons, and the two across it 0.39 each on average. These counts move charge from anions to cations, so they compare only between sites with like neighbours, and to about 0.03 electron. In our tests an imbalance of under 0.2 electron followed the gradient poorly.", "Where the asymmetry is near 1, Vzz's sign and axis say little."]}, "run_times": {"this_property": ["r²SCAN+rVV10 single point with electric field gradients (40 atoms, 120 k-points): 14 s on 16 vCPUs (AMD EPYC).", "r²SCAN+rVV10 single point (40 atoms, 120 k-points): 33 s on 16 vCPUs (Intel Xeon).", "Together these used 13 vCPU-minutes."]}}